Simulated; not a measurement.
{"formula": "Cs2NiF6", "space_group": "Fm-3m", "property": "lattice thermal conductivity", "of": {"temperature_K": 300}, "method": {"name": "the phonons' Boltzmann equation with three-phonon, four-phonon and isotope scattering, and wave-like tunnelling between branches, on forces from r²SCAN+U", "program": "The DFT code, phono3py 4.13 and FourPhonon 1.3, with our own scripts for the force constants", "known_error": "In our tests near 300 K, some in PBEsol, crystals that were too anharmonic for this method or had imaginary modes came out at 0.3 to 4 times the measured value."}, "notes": ["The crystal is taken as perfectly ordered, and any mixing of its elements on one kind of site, as in a solid solution, would usually lower the conductivity, and greatly if their masses differ widely.", "Wavevectors q are in the reciprocal axes of the conventional cell.", "The remaining notes are on the crystal's structure and ground state.", "In a compound of low-spin Fe, Co or Ni without moments, the gap in r²SCAN+U can be too wide as well as too narrow."], "caution": "Some of these results are doubtful; see the notes after them.", "structure": {"cell": {"a": 8.896}, "sites": [["Cs", "8c", 0.25, 0.25, 0.25], ["Ni", "4a", 0, 0, 0], ["F", "24e", 0.2003, 0, 0]], "relaxed_in": "r²SCAN+U (U = 2.4 eV on Ni)", "starting_structure": "a calculated one from the Materials Project"}, "values": {"conductivity_W_per_m_K": null}, "ground_state": {"method": "r²SCAN+U", "program": "dft", "energy_above_hull_meV_per_atom": 0, "magnetic_order": "none"}, "notes_on_the_results": {"notes": ["The conductivity isn't settled, since at 300 K the calculated widths of its phonons are on average 9.9% of their frequencies, and we trust this perturbation theory only up to 8%. Without four-phonon scattering, whose calculated rates are unsure once they are so high, the mean width would be 1.4%. The fitted force constants give no imaginary phonon.", "The solution itself came to 1.34 W/(m K), as a mean over directions. That and the figures below may be far off, and count as no values. In our tests, crystals that were too anharmonic mostly came out at 0.4 to 0.9 times their measured conductivities, but CuI at 4 times. The force constants were fitted to the forces in 56 randomly displaced supercells, with Born charges found by perturbation theory with r²SCAN+U.", "The heat capacity is 1.78 MJ/(m³ K). In displacements as large as classical thermal motion's, the cubic forces are 19% of the harmonic ones. The strongest bonds set that figure, which says little of a loosely held atom. Over all the modes, most of which carry little heat, the phonons' widths are on average 9.9% of their frequencies, and would be 1.4% without four-phonon scattering. Four-phonon collisions make 19% of the scattering of those that carry the heat.", "Half of the heat is carried by phonons below 28 cm⁻¹, and nine tenths below 67, in a spectrum that reaches 662 and whose widest gap runs from 348 to 514. Half is carried by free paths of over 16 nm, in modes that hold 1.4% of the heat capacity. Half is carried by phonons that are faster than 1.4 km/s, and half by those that live longer than 8.7 ps. These medians follow whichever modes still carry the heat, so more scattering can raise them.", "By frequency, in steps of 10 cm⁻¹ from zero, the shares of the heat are 10, 25, 20, 11, 10, 8, 6 and 5%, with 4% above 80. By branch, counted from the lowest at each wavevector, the first 6 carry 28, 27, 28, 2, 5 and 7%, and the other 21 together 3%.", "These are the 8 modes with the largest shares of the heat on this mesh of 1,331 wavevectors, each with its number of equivalent wavevectors, its frequency, speed and lifetime, and their joint share: branch 3 at q = (1/11, 1/11, 1/11), ×8, 16 cm⁻¹, 2.7 km/s, 39 ps, 5.9%; branch 3 at q = (2/11, 0, 0), ×6, 18 cm⁻¹, 2.6 km/s, 51 ps, 5.3%; branch 1 at q = (1/11, 1/11, 1/11), ×8, 8 cm⁻¹, 1.4 km/s, 99 ps, 3.9%; branch 2 at q = (1/11, 1/11, 1/11), ×8, 8 cm⁻¹, 1.4 km/s, 99 ps, 3.9%; branch 2 at q = (3/11, 1/11, 1/11), ×24, 16 cm⁻¹, 1.4 km/s, 33 ps, 3.1%; branch 1 at q = (3/11, 3/11, 1/11), ×24, 20 cm⁻¹, 1.2 km/s, 40 ps, 2.6%; branch 3 at q = (3/11, 1/11, 1/11), ×24, 30 cm⁻¹, 2.5 km/s, 8.7 ps, 2.5%; branch 3 at q = (2/11, 2/11, 0), ×12, 25 cm⁻¹, 2.5 km/s, 15 ps, 2.4%. The modes nearest Γ also stand for the longer waves that the mesh misses, so their shares, and those of the lowest frequencies, depend on the mesh. The four-phonon rates are sampled at random, so the lifetime and share of a mode that is scattered mostly that way can be far off.", "It would be 32% higher without four-phonon scattering, the same with one isotope of each element, and the same by relaxation times. Tunnelling between modes gives 12% of it, or 0.16 W/(m K), which is left out of the shares of the heat above. Our own correction for the longest sound waves, which phono3py's mesh samples poorly, gives 10% of the conductivity. In grains of 100 nm, whose walls scatter every phonon, it is 1.06 W/(m K), or 79% as much. Of the heat in those grains, tunnelling aside, half is carried below 35 cm⁻¹ and nine tenths below 70, and the lowest three branches carry 78%. Tunnelling isn't calculated again for the mean values without four-phonon scattering, with one isotope of each element and in grains, but is held at 0.16 W/(m K).", "By the fitted force constants, the lowest optical mode at Γ is 66 cm⁻¹, with 100% of its kinetic energy on Cs; and the lowest mode of the waves that double the cell, at L, is 33 cm⁻¹, moving the atoms mostly across the wavevector, with 59% of its kinetic energy on Cs, 27% on F and 14% on Ni. Under 40 cm⁻¹ the fit can be off by tens of cm⁻¹, and can hide a weak instability.", "At 300 K its phonons are strongly damped. Heat then also shifts their frequencies, which is left out, and can change the value by a third or more.", "A separate calculation of its harmonic spectrum, by frozen waves, found no imaginary mode at its own wavevectors."]}, "run_times": {"this_property": ["Drawing of randomly displaced supercells: 1 s on 4 vCPUs (AMD EPYC).", "r²SCAN+U single point, 48 runs: from 11 s (27 atoms, 4 k-points) to 29 s (45 atoms, 4 k-points) on 4 vCPUs (AMD EPYC), summing to 15 min.", "r²SCAN+U single point, 12 runs (45 atoms): from 10 s (2×2×2 k-mesh) to 20 s (12 k-points) on 16 vCPUs (AMD EPYC), summing to 2.8 min.", "r²SCAN+U DFPT permittivity and Born charges with their ground state (9 atoms, 4×4×4 k-mesh): 29 s on 4 vCPUs (AMD EPYC).", "phono3py and FourPhonon, phonon Boltzmann transport with three-phonon scattering and randomly sampled four-phonon processes, after a fit of force constants to given forces (9 atoms, 1,331 three-phonon q-points): 76 s on 16 vCPUs (Intel Xeon).", "Together these used 2.1 vCPU-hours."]}}